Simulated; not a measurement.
{"formula": "Ba3NpF10", "space_group": "Cmcm", "property": "phonon spectrum", "method": {"name": "harmonic phonons by finite displacements in r²SCAN", "program": "Our DFT code for the forces and phonopy 4.13 for the interpolation, with our own scripts for the force constants and sums", "known_error": "In our tests of r²SCAN, 11 of 136 crystals with a measured structure had an imaginary mode, and in 7 crystals whose lowest mode was at 20i to 73i cm⁻¹, VASP's lay within 9 cm⁻¹ of it."}, "notes": ["The force constants are from frozen waves at 6 distinct wavevectors, on a superlattice that is at least 12 Å across.", "The LO–TO splitting is from Born charges and ε∞ found by perturbation theory in our DFT code with PBEsol+U, on the crystal as relaxed in PBEsol+U, with a U of 4 eV on Np, so the longitudinal modes and the highest frequency are less sure than the rest.", "The optical frequencies at Γ are without the shift of the longitudinal modes.", "The zone's boundary is listed only where a wave doubles the cell.", "The dispersion's lines are in the reciprocal axes of the conventional cell, and run from Γ up to the wave that doubles the primitive cell. A point with * is interpolated, which is least sure for the lowest branches, and can make a real mode imaginary. At ζ = 0 the longitudinal modes have their shift for that direction.", "A negative frequency is an imaginary one.", "Wavevectors q are in the reciprocal axes of the conventional cell. After ≡ comes the shortest equivalent one.", "The vibrations are calculated without spin–orbit coupling, which can shift them with such heavy atoms.", "We haven't tested the vibrations of any compound of Np, Pu, Am or Cm against measurement.", "The remaining notes are on the crystal's structure and ground state.", "A partly filled 5f shell has several states in r²SCAN, and a calculation can end in one that is up to 0.1 eV per atom above the lowest, with another gap and another ranking of the magnetic orders.", "The ground state's moments on neptunium are the spins alone, without the orbital moments that spin–orbit coupling brings. The real moments on neptunium, and their order, may be quite different, or they may vanish.", "r²SCAN puts the filled 5f levels of neptunium too high and the empty ones too low, so the real gap may be much wider than r²SCAN's, as it was by 1.5 to 2 eV in our tests of three dioxides.", "With spin–orbit coupling a gap in r²SCAN is usually too narrow, so it needn't be nearer the real one than the gap without.", "r²SCAN can choose the wrong magnetic order, or give one to a crystal that really has none."], "caution": "Some of these results are doubtful; see the notes after them.", "values": {"has_imaginary_modes": true, "most_imaginary_frequency_cm-1": -50, "most_imaginary_at": "q = (1, 0, 0) ≡ (0, 1, 0)", "highest_frequency_cm-1": 532, "optical_frequencies_at_gamma_cm-1": [-48, -25, -17, 42, 47, 64, 68, 70, 71, 82, 84, 85, 86, 90, 98, 100, 101, 101, 102, 109, 114, 116, 120, 121, 129, 136, 138, 139, 144, 157, 160, 162, 173, 173, 178, 179, 182, 190, 192, 197, 201, 204, 204, 213, 213, 216, 217, 225, 230, 232, 241, 242, 244, 246, 247, 248, 249, 250, 253, 265, 269, 284, 296, 303, 305, 310, 311, 315, 318, 324, 347, 348, 357, 362, 369, 372, 378, 404, 407, 523, 527], "highest_longitudinal_frequency_at_gamma_cm-1": 532, "frequencies_at_zone_boundary_cm-1": {"q = (1, 0, 0) ≡ (0, 1, 0)": [-50, -29, 12, 42, 43, 48, 53, 54, 58, 62, 67, 71, 80, 85, 86, 93, 94, 96, 97, 106, 107, 108, 109, 110, 115, 119, 123, 132, 133, 134, 135, 148, 155, 157, 157, 169, 174, 177, 178, 182, 183, 193, 198, 200, 206, 209, 209, 210, 223, 229, 231, 231, 234, 234, 243, 244, 248, 252, 252, 255, 257, 260, 279, 280, 282, 283, 302, 308, 313, 314, 323, 325, 325, 328, 354, 361, 366, 373, 382, 402, 413, 427, 526, 528], "q = (1/2, 1/2, 0)": [-48, -21, -20, 34, 38, 43, 46, 55, 65, 67, 69, 70, 73, 80, 86, 86, 88, 91, 96, 109, 110, 110, 112, 115, 116, 120, 125, 129, 133, 138, 139, 139, 155, 158, 164, 171, 171, 179, 182, 188, 188, 190, 195, 197, 200, 204, 213, 215, 224, 230, 231, 233, 234, 237, 241, 242, 245, 247, 253, 254, 261, 267, 270, 275, 288, 291, 303, 306, 312, 318, 319, 320, 329, 344, 348, 362, 368, 372, 376, 401, 414, 421, 524, 529], "q = (1, 0, 1/2)": [30, 30, 57, 57, 62, 62, 63, 63, 67, 67, 72, 72, 81, 81, 89, 89, 94, 94, 101, 101, 108, 108, 115, 115, 119, 119, 125, 125, 133, 133, 142, 142, 145, 145, 176, 176, 181, 181, 186, 186, 196, 196, 201, 201, 205, 205, 223, 223, 225, 225, 232, 232, 238, 238, 239, 239, 241, 241, 250, 250, 257, 257, 276, 276, 278, 278, 297, 297, 315, 315, 318, 318, 337, 337, 354, 354, 364, 364, 374, 374, 481, 481, 496, 496], "q = (0, 0, 1/2)": [39, 39, 44, 44, 54, 54, 66, 66, 67, 67, 75, 75, 79, 79, 88, 88, 91, 91, 102, 102, 103, 103, 114, 114, 118, 118, 125, 125, 140, 140, 141, 141, 144, 144, 178, 178, 180, 180, 188, 188, 198, 198, 203, 203, 206, 206, 218, 218, 229, 229, 230, 230, 235, 235, 238, 238, 244, 244, 248, 248, 261, 261, 282, 282, 286, 286, 299, 299, 313, 313, 326, 326, 338, 338, 339, 339, 362, 362, 369, 369, 484, 484, 496, 496], "q = (1/2, 1/2, 1/2)": [44, 44, 48, 48, 54, 54, 66, 66, 68, 68, 74, 74, 80, 80, 90, 90, 92, 92, 102, 102, 110, 110, 115, 115, 119, 119, 127, 127, 132, 132, 138, 138, 148, 148, 175, 175, 181, 181, 190, 190, 192, 192, 200, 200, 207, 207, 215, 215, 227, 227, 233, 233, 238, 238, 241, 241, 244, 244, 255, 255, 261, 261, 263, 263, 294, 294, 297, 297, 314, 314, 318, 318, 337, 337, 345, 345, 355, 355, 381, 381, 482, 482, 496, 496]}, "dispersion_cm-1": {"(ζ, 0, 0)": {"ζ = 0": [-48, -25, -17, 0, 0, 0, 42, 47, 64, 69, 70, 71, 82, 84, 85, 86, 90, 98, 100, 101, 102, 102, 109, 114, 116, 121, 128, 129, 136, 138, 139, 147, 157, 160, 162, 173, 173, 178, 179, 182, 192, 193, 197, 201, 204, 213, 213, 215, 217, 217, 230, 232, 241, 242, 244, 246, 247, 248, 249, 250, 253, 265, 269, 282, 284, 300, 303, 305, 310, 315, 318, 324, 347, 348, 356, 357, 362, 369, 372, 404, 407, 421, 523, 527], "ζ = 1/2*": [-49, -29, -18, 33, 40, 49, 51, 53, 60, 60, 60, 71, 74, 81, 88, 88, 89, 97, 98, 103, 107, 107, 115, 115, 119, 121, 122, 131, 135, 137, 139, 141, 154, 158, 160, 172, 174, 177, 179, 182, 189, 190, 194, 200, 200, 210, 213, 220, 220, 225, 228, 232, 233, 242, 243, 245, 246, 249, 251, 253, 258, 269, 270, 283, 285, 291, 304, 306, 307, 319, 320, 322, 331, 333, 354, 362, 372, 373, 376, 401, 413, 421, 525, 527], "ζ = 3/4*": [-50, -30, 0, 46, 48, 48, 51, 53, 53, 56, 71, 77, 78, 78, 84, 90, 92, 94, 102, 104, 107, 107, 110, 115, 116, 118, 127, 127, 134, 135, 137, 145, 154, 158, 158, 170, 174, 177, 179, 182, 183, 189, 198, 201, 202, 208, 211, 218, 222, 226, 229, 230, 231, 239, 242, 245, 249, 250, 254, 256, 259, 260, 276, 282, 284, 285, 303, 307, 315, 316, 319, 323, 324, 329, 355, 361, 370, 373, 380, 402, 413, 425, 526, 528], "ζ = 1": [-50, -29, 12, 42, 43, 48, 53, 54, 58, 62, 67, 71, 80, 85, 86, 93, 94, 96, 97, 106, 107, 108, 109, 110, 115, 119, 123, 132, 133, 134, 135, 148, 155, 157, 157, 169, 174, 177, 178, 182, 183, 193, 198, 200, 206, 209, 209, 210, 223, 229, 231, 231, 234, 234, 243, 244, 248, 252, 252, 255, 257, 260, 279, 280, 282, 283, 302, 308, 313, 314, 323, 325, 325, 328, 354, 361, 366, 373, 382, 402, 413, 427, 526, 528]}, "(0, ζ, 0)": {"ζ = 0": [-48, -25, -17, 0, 0, 0, 42, 47, 64, 68, 70, 71, 82, 85, 86, 86, 90, 100, 101, 101, 102, 108, 109, 114, 116, 120, 121, 130, 136, 138, 139, 144, 158, 160, 162, 173, 173, 179, 182, 190, 192, 197, 201, 204, 204, 213, 213, 216, 217, 221, 225, 230, 232, 241, 242, 244, 246, 247, 248, 249, 253, 253, 265, 284, 296, 296, 303, 305, 311, 315, 318, 324, 335, 347, 348, 357, 362, 372, 378, 396, 407, 422, 523, 532], "ζ = 1/2*": [-46, -29, 5, 24, 27, 44, 47, 56, 60, 63, 64, 68, 75, 86, 91, 93, 93, 99, 100, 101, 101, 105, 107, 115, 116, 118, 125, 127, 134, 134, 140, 143, 158, 158, 164, 170, 173, 176, 182, 183, 193, 193, 201, 201, 202, 205, 211, 213, 224, 225, 230, 231, 237, 238, 239, 243, 246, 248, 250, 253, 255, 261, 269, 278, 292, 292, 302, 306, 311, 315, 320, 325, 333, 334, 354, 354, 362, 372, 393, 400, 403, 424, 524, 531], "ζ = 1": [-50, -29, 12, 42, 43, 48, 53, 54, 58, 62, 67, 71, 80, 85, 86, 93, 94, 96, 97, 106, 107, 108, 109, 110, 115, 119, 123, 132, 133, 134, 135, 148, 155, 157, 157, 169, 174, 177, 178, 182, 183, 193, 198, 200, 206, 209, 209, 210, 223, 229, 231, 231, 234, 234, 243, 244, 248, 252, 252, 255, 257, 260, 279, 280, 282, 283, 302, 308, 313, 314, 323, 325, 325, 328, 354, 361, 366, 373, 382, 402, 413, 427, 526, 528]}, "(0, 0, ζ)": {"ζ = 0": [-32, -25, -17, 0, 0, 0, 42, 47, 64, 68, 70, 82, 84, 85, 86, 86, 90, 98, 101, 101, 102, 105, 109, 114, 116, 120, 121, 129, 136, 138, 139, 144, 157, 160, 165, 173, 178, 179, 180, 190, 192, 197, 201, 204, 204, 213, 213, 217, 217, 224, 225, 232, 232, 241, 244, 246, 247, 248, 249, 250, 253, 265, 269, 272, 284, 296, 305, 310, 311, 313, 315, 318, 324, 347, 348, 357, 369, 372, 378, 404, 407, 441, 523, 527], "ζ = 1/4*": [15, 18, 26, 26, 36, 51, 56, 63, 65, 67, 70, 76, 77, 83, 87, 92, 97, 98, 98, 99, 101, 101, 112, 113, 117, 119, 122, 122, 135, 138, 144, 146, 147, 157, 167, 177, 178, 182, 186, 187, 192, 200, 203, 204, 206, 211, 213, 217, 223, 223, 224, 232, 234, 238, 239, 242, 246, 248, 249, 251, 253, 270, 273, 277, 279, 292, 303, 308, 313, 313, 316, 321, 330, 342, 345, 355, 356, 366, 372, 388, 440, 464, 515, 518], "ζ = 1/2": [39, 39, 44, 44, 54, 54, 66, 66, 67, 67, 75, 75, 79, 79, 88, 88, 91, 91, 102, 102, 103, 103, 114, 114, 118, 118, 125, 125, 140, 140, 141, 141, 144, 144, 178, 178, 180, 180, 188, 188, 198, 198, 203, 203, 206, 206, 218, 218, 229, 229, 230, 230, 235, 235, 238, 238, 244, 244, 248, 248, 261, 261, 282, 282, 286, 286, 299, 299, 313, 313, 326, 326, 338, 338, 339, 339, 362, 362, 369, 369, 484, 484, 496, 496]}}, "density_of_states": {"bin_width_cm-1": 40, "percent_of_modes": [3, 12, 15, 10, 11, 14, 11, 8, 7, 4, 2, 1, 2, 1], "percent_imaginary": 1.2}, "mean_frequency_cm-1": null, "zero_point_energy_meV_per_atom": null, "vibrational_entropy_J_per_K_mol_atoms": null, "isochoric_heat_capacity_J_per_K_mol_atoms": null}, "structure": {"cell": {"a": 11.145, "b": 13.412, "c": 6.277}, "sites": [["Ba", "4c", 0, 0.1092, 0.25], ["Ba", "8g", 0.2163, 0.3897, 0.25], ["Np", "4c", 0, 0.6802, 0.25], ["F", "8e", 0.1362, 0, 0], ["F", "8f", 0, 0.4002, 0.0537], ["F", "8g", 0.1703, 0.5893, 0.25], ["F", "16h", 0.1236, 0.227, 0.5285]], "relaxed_in": "r²SCAN", "starting_structure": "a guess, made by putting other elements into another crystal's structure, and relaxing or resizing it with learned potentials"}, "ground_state": {"method": "r²SCAN", "program": "our DFT code", "energy_above_hull_meV_per_atom": 0, "magnetic_order": "ferromagnetic", "kind_of_order_is_decided_in_this_method": false}, "notes_on_the_results": {"notes": ["There are imaginary modes at 3 of the 6 wavevectors that were calculated. The lowest calculated mode is 50i cm⁻¹ at the zone-boundary point q = (1, 0, 0) ≡ (0, 1, 0). It has 97% of its kinetic energy on F. F moves furthest. So the crystal would distort at 0 K, unless zero-point motion prevents it. Heat can make such a structure stable, which harmonic phonons can't show.", "The sums over the modes don't count as values, since they need every mode to be real. With every imaginary mode, which is 1.3% of all, taken as a real one of the same size, the sums over the zone give a mean frequency of 202 cm⁻¹, a zero-point energy of 37.6 meV per atom, and at 298 K an entropy of 31.8 and a heat capacity of 22.6 J/(K·mol of atoms). The lowest gap in the spectrum runs from 486 to 495 cm⁻¹.", "The forces are those of its calculated ferromagnetic order at 0 K.", "The remaining notes are on the crystal's structure and ground state.", "The magnetic order is undecided, since the lowest states are too close to rank with confidence."]}, "run_times": {"this_property": ["Our DFT code, r²SCAN single point, 105 runs (spin-polarised): from 47 s (28 atoms, 64 k-points) to 23 min (56 atoms, 32 k-points) on 16 vCPUs, summing to 16 h.", "Our DFT code, r²SCAN single point, 4 runs (56 atoms, 32 k-points, spin-polarised): 23 to 34 min each on 32 vCPUs (Intel Xeon), summing to 1.7 h.", "Our DFT code, r²SCAN single point, with its SCF unconverged, 2 runs (56 atoms, 32 k-points, spin-polarised): 13 to 38 min each on 16 vCPUs.", "Our DFT code, PBEsol+U single point, 2 runs (28 atoms, 24 k-points, spin-polarised): 61 to 79 s each on 4 vCPUs (Intel Xeon).", "Our DFT code, PBEsol+U single point (28 atoms, 90 k-points, spin-polarised): 30 s on 16 vCPUs (Intel Xeon).", "Our DFT code, PBEsol+U search for the lowest filling of the orbitals (28 atoms, 8 k-points, spin-polarised, light settings): 3.5 min on 4 vCPUs (Intel Xeon).", "Our DFT code, PBEsol+U relaxation (28 atoms, 24 k-points, spin-polarised, 6 steps): 33 s on 16 vCPUs (AMD EPYC).", "Our DFT code, PBEsol+U single point with band energies, 2 runs (28 atoms, 90 k-points, spin-polarised): 39 s (bands at 15 k-points) and 56 s (bands at 48 k-points) on 16 vCPUs (Intel Xeon).", "Our DFT code, PBEsol+U DFPT permittivity and Born charges with their ground state (28 atoms, 24 k-points, spin-polarised): 3.0 min on 16 vCPUs (AMD EPYC).", "phonopy, phonon spectrum and thermal properties from given force constants (28 atoms): 8 s on 4 vCPUs (AMD EPYC).", "phonopy, phonon density of states from given force constants (28 atoms): 4 s on 4 vCPUs (AMD EPYC).", "phonopy, phonon dispersion from given force constants (28 atoms): 3 s on 4 vCPUs (AMD EPYC).", "Together these used 334 vCPU-hours."]}}